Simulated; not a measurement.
{"formula": "Mn2Co", "space_group": "Cmcm", "property": "Bader charges", "method": {"name": "r²SCAN, with Bader's analysis of the density", "program": "our DFT code", "known_error": "In our tests on over 100 crystals, our DFT code's and VASP's mean charges of an element differed by 0.01 e in the median, and by about 0.3 e at most, in perchlorates, where our DFT code's match a calculation with all the electrons."}, "notes": ["Sites are numbered by element in the order of the structure's list, and are given only where an element's atoms differ by 0.05 e or more.", "A Bader charge is not an oxidation state: in a salt it's usually smaller, and in an alloy it also counts how the atoms share the space.", "Our own script averages the atoms' charges, and gives any maximum of the density on a bond between two like atoms of a non-metal or metalloid to those atoms.", "Electrons between the atoms, as in an electride, count as an atom's unless the density has a maximum there.", "The remaining notes are on the crystal's structure and ground state.", "r²SCAN puts the magnetic metals Cr, Fe and Co too low in energy beside many of their compounds, so one that has been made can seem unstable, most of all where that element is among its competing phases.", "r²SCAN can give a metal moments that are too large, or that the real one lacks, and can choose the wrong order.", "r²SCAN's large moments on Mn made several metals' volumes over 5% too large in our tests."], "caution": "The crystal's structure or ground state is in some doubt; see the notes after the results.", "structure": {"cell": {"a": 2.982, "b": 12.168, "c": 4.101}, "sites": [["Mn", "4c", 0, 0.0771, 0.25], ["Mn", "4c", 0, 0.7488, 0.25], ["Co", "4c", 0, 0.4132, 0.25]], "relaxed_in": "r²SCAN", "starting_structure": "a calculated one from the Alexandria database"}, "values": {"mean_charges_e": {"Mn": 0.26, "Co": -0.52}, "charges_of_unlike_sites_e": {"Mn1": 0.37, "Mn2": 0.15}, "mean_basin_volumes_Å3": {"Mn": 11.9, "Co": 13.3}}, "ground_state": {"method": "r²SCAN", "program": "our DFT code", "energy_above_hull_meV_per_atom": 63, "magnetic_order": "antiferromagnetic"}, "notes_on_the_results": {"notes": ["The remaining notes are on the crystal's structure and ground state.", "The crystal's relaxation moved far from the starting structure.", "The crystal lies 63 meV per atom above another structure of this formula, one from our own calculations in space group I4/mmm."]}, "run_times": {"this_property": ["Our DFT code, r²SCAN single point with Bader charges (12 atoms, 576 k-points, spin-polarised): 34 s on 16 vCPUs (AMD EPYC)."]}}